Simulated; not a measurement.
{"formula": "RbGaCl4", "space_group": "Pnma", "property": "Bader charges", "method": {"name": "r²SCAN+rVV10, with Bader's analysis of the density", "program": "our DFT code", "known_error": "In our tests on over 100 crystals, our DFT code's and VASP's mean charges of an element differed by 0.01 e in the median, and by about 0.3 e at most, in perchlorates, where our DFT code's match a calculation with all the electrons."}, "notes": ["A Bader charge is not an oxidation state: in a salt it's usually smaller, and in an alloy it also counts how the atoms share the space.", "Our own script averages the atoms' charges, and gives any maximum of the density on a bond between two like atoms of a non-metal or metalloid to those atoms.", "The remaining notes are on the crystal's structure and ground state.", "The gap of a halide in r²SCAN+rVV10 is typically 25 to 35% too narrow, by our tests."], "values": {"mean_charges_e": {"Rb": 0.9, "Ga": 1.66, "Cl": -0.64}, "mean_basin_volumes_Å3": {"Rb": 29.4, "Ga": 10.7, "Cl": 34.1}}, "structure": {"cell": {"a": 10.961, "b": 6.985, "c": 9.237}, "sites": [["Rb", "4c", 0.1835, 0.25, 0.181], ["Ga", "4c", 0.0696, 0.25, 0.6892], ["Cl", "4c", 0.2321, 0.25, 0.5541], ["Cl", "4c", 0.4012, 0.25, 0.9349], ["Cl", "8d", 0.077, -0.0008, 0.8298]], "relaxed_in": "r²SCAN+rVV10", "starting_structure": "a measured one from the Crystallography Open Database"}, "ground_state": {"method": "r²SCAN+rVV10", "program": "our DFT code", "energy_above_hull_meV_per_atom": 0, "magnetic_order": "none"}, "run_times": {"this_property": ["Our DFT code, r²SCAN+rVV10 single point with Bader charges (24 atoms, 60 k-points): 19 s on 16 vCPUs (AMD EPYC)."]}}